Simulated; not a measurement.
{"material": "amorphous SiO₂/largely crystalline HfO₂ with an oxide layer of Yb", "family": "dipole layers between amorphous silica and largely crystalline hafnia", "design": {"dopant": "Yb", "codopant": null, "share": 50}, "added_cations_1e14_per_cm2": {"Yb": 7.26}, "method": "Learned potentials made this structure. NEP89 quenched the two films, and PET-MAD relaxed them, and then, with every mass set to 25 u, melted the middle of the stack at 5000 K, held it at 3200 K for 4.5 ps, cooled it to 1400 K in 9 ps and then to 100 K, and relaxed it. r²SCAN in VASP at 420 eV (PAW, Γ point, dipole correction) then relaxed it for up to 12 steps, towards 0.12 eV/Å. Atoms tagged 0 stayed where the potentials put them, and those tagged 2 moved as one body. A threshold shift is the vacuum step of a blank, which is the same stack with a layer of HfO₂, less this stack's. The learned potential is poor for open 4f shells, so it melted Lu in place of Yb, and only the DFT relaxation tells the two apart. There Yb is trivalent, with its 4f electrons held in the core, so their levels are left out of the gap. Our DFT code has no PAW file of Eu, Gd or Yb with 4f in the core, so VASP calculated these cells. The undoped ones are our DFT code's.", "check_against_measurements": "This method missed its check: for six elements, differences between mean shifts were 0.32 V off, where 0.25 was allowed and predicting no change gives 0.44. That supports a large change's direction, and not its size. The other quantities are unchecked. No measured shift was compared for Yb.", "limits": "There is no silicon channel, gate metal or fixed charge, and the layer was put at the interface by hand. The potentials have no explicit long-range electrostatics. PET-MAD's energies favour large dipoles more than r²SCAN's do, so it probably exaggerates differences between layers. The slab's free faces can set its gap. The melt's height is fixed by an assumed volume for each oxide, which the added thickness mostly repeats.", "note": "This is one small glass. Its step scatters from glass to glass by 0.6 to 1.2 V, depending on the layer, so only the mean of many is a prediction. A state's shares are of its weight inside VASP's PAW spheres, and another division would give other shares.", "zero_of_the_shifts": "The blank only adds HfO₂ to HfO₂, which should shift nothing, yet its vacuum step lies 0.26 ± 0.05 V from that of the stack with no layer, for an unknown cause. So the zero of these shifts is unsure by about that much, and those from the blank were mostly more negative than the measured ones.", "threshold_shift_of_all_cells_V": {"mean": -0.272, "standard_error": 0.088, "cells": 127, "mean_from_the_stack_with_no_layer": -0.004}, "r2SCAN": {"vacuum_step_hafnia_less_silica_eV": -1.823, "slab_gap_eV": 4.266, "highest_filled_state_shares": {"O": 0.95, "Si": 0.0, "Hf": 0.05, "Yb": 0.0}, "lowest_empty_state_shares": {"O": 0.19, "Si": 0.0, "Hf": 0.56, "Yb": 0.25}, "threshold_shift_V": 0.721, "largest_force_left_eV_per_angstrom": 0.176, "dopants": {"Yb": {"effective_coordination_number": 5.1, "oxygen_bond_angstrom": 2.191, "share_of_its_oxygens_on_Si": 0.42, "share_of_its_oxygens_on_Hf": 0.71}}, "Si_O_Si_bridges": 39, "oxygens_on_one_Si": 18, "O_O_bonds": 0}, "structure_from_the_learned_potentials": {"cell_angstrom": [10.5, 10.5, 29.0], "elements": "O Si O Si O O Si Si O Si O Si O O O O Si O O O O Si Si O O O Si O O O O O Si O O O O Si O O O O Si O O Si Si Si O O O Si O O Si O O O O O O Si Si O O O O O Si Si Si Si O O O O O Hf O Hf O Hf O O O O Hf O O O Hf O O O Hf Hf O O O O O Hf O O O Hf O O O O O Hf Hf Hf Hf Hf Hf O O Hf O O O O Hf Hf O Hf O O Hf O Hf O O O O Hf Hf Hf O O O O Yb O Yb O Yb Yb Yb O O O O O O O Yb O Yb O O Yb", "tags": "11000111100000111010100001100110101010001001010000001100100111111111110012121112111122121221121111122122122212211212212221221212222211112212121111111111111111111111", "positions_angstrom": [[8.259, 9.329, 13.445], [6.773, 1.072, 10.63], [5.775, 4.204, 5.502], [0.482, 7.724, 6.145], [7.397, 4.171, 7.512], [2.868, 3.667, 9.868], [4.885, 0.553, 12.933], [4.356, 8.185, 11.845], [1.209, 1.958, 11.72], [7.151, 4.893, 6.065], [1.87, 5.605, 8.38], [2.647, 4.184, 8.391], [4.549, 8.046, 6.403], [10.038, 4.964, 7.377], [6.899, 2.347, 9.617], [6.824, 5.171, 10.319], [6.348, 6.634, 9.802], [0.224, 9.252, 5.601], [7.629, 7.645, 9.622], [6.677, 8.81, 7.516], [4.995, 9.468, 12.647], [1.114, 0.074, 6.053], [10.056, 5.0, 5.745], [2.691, 8.866, 8.306], [0.391, 0.531, 7.422], [7.732, 3.405, 12.388], [1.098, 5.021, 13.488], [0.072, 7.45, 7.721], [1.223, 1.496, 5.272], [10.138, 5.898, 9.873], [6.109, 7.354, 14.648], [8.544, 4.627, 5.241], [2.122, 8.964, 9.826], [0.797, 4.043, 5.265], [3.686, 7.184, 12.881], [3.434, 2.932, 5.556], [6.771, 10.199, 9.758], [5.918, 7.465, 7.034], [4.088, 4.281, 7.655], [10.306, 6.548, 5.263], [3.412, 8.836, 10.75], [8.363, 1.619, 7.607], [0.286, 5.98, 8.401], [5.37, 1.3, 11.493], [2.669, 10.062, 6.107], [0.046, 6.812, 11.17], [9.507, 0.617, 8.229], [7.537, 9.067, 8.862], [5.611, 6.534, 8.326], [2.092, 7.518, 6.093], [8.942, 9.605, 8.334], [4.738, 3.371, 6.459], [9.901, 1.253, 9.69], [5.827, 0.857, 14.232], [7.131, 2.637, 7.996], [1.788, 3.089, 7.519], [5.169, 4.163, 12.152], [5.706, 2.26, 7.229], [6.842, 6.506, 6.097], [0.973, 5.881, 12.148], [3.471, 1.315, 13.155], [0.525, 0.821, 10.8], [7.482, 9.465, 17.39], [5.481, 7.342, 10.986], [1.18, 5.939, 14.868], [0.993, 7.955, 10.436], [9.295, 7.223, 12.083], [1.641, 10.494, 9.989], [8.95, 0.032, 12.676], [6.745, 4.511, 11.816], [1.808, 2.898, 5.881], [3.081, 8.616, 6.741], [6.936, 5.776, 12.846], [2.05, 9.08, 23.755], [1.404, 2.409, 18.577], [5.55, 9.078, 23.751], [6.652, 5.829, 17.664], [0.42, 6.55, 19.525], [3.042, 7.35, 16.707], [3.801, 2.681, 23.317], [0.709, 8.712, 15.722], [0.267, 1.003, 19.646], [8.682, 9.323, 16.325], [3.906, 4.846, 18.148], [3.803, 4.15, 21.926], [7.302, 4.149, 21.935], [2.418, 1.537, 17.064], [2.059, 6.638, 23.7], [5.6, 5.497, 20.166], [0.3, 4.153, 21.938], [7.3, 2.676, 23.322], [0.493, 5.455, 17.559], [5.732, 0.208, 20.068], [9.05, 6.636, 23.706], [3.772, 6.237, 19.6], [7.895, 7.376, 13.616], [6.432, 2.975, 18.773], [9.273, 2.472, 19.215], [1.942, 5.37, 20.096], [2.054, 3.829, 23.747], [7.304, 1.424, 21.736], [1.845, 8.783, 17.495], [3.808, 6.679, 21.741], [0.293, 1.427, 21.74], [0.565, 0.115, 17.715], [5.553, 5.268, 22.223], [0.298, 9.399, 21.941], [7.303, 6.677, 21.744], [7.594, 8.384, 18.563], [3.799, 9.399, 21.934], [9.048, 3.828, 23.755], [5.681, 4.075, 17.337], [10.15, 0.145, 15.861], [3.802, 7.93, 23.328], [10.38, 6.953, 16.132], [0.3, 7.932, 23.335], [9.05, 5.269, 22.231], [4.985, 7.75, 18.967], [5.552, 1.385, 23.687], [7.3, 7.929, 23.331], [3.799, 1.424, 21.735], [2.285, 7.821, 19.313], [7.302, 9.396, 21.937], [5.552, 6.635, 23.701], [5.965, 1.134, 16.166], [0.299, 2.681, 23.325], [1.826, 3.199, 16.057], [5.551, 0.012, 22.218], [0.302, 6.68, 21.749], [9.048, 9.08, 23.759], [2.049, 0.016, 22.224], [5.548, 3.827, 23.748], [7.122, 6.673, 19.482], [4.406, 2.124, 16.837], [6.846, 2.938, 15.878], [9.006, 5.893, 19.874], [2.048, 1.389, 23.692], [9.049, 0.016, 22.225], [7.401, 1.469, 19.62], [2.053, 5.269, 22.225], [7.417, 0.587, 17.726], [9.046, 1.386, 23.698], [9.018, 0.105, 20.118], [1.995, 0.029, 20.134], [8.544, 2.974, 14.269], [6.017, 9.457, 16.627], [3.98, 9.657, 19.607], [7.883, 0.841, 11.778], [2.632, 5.148, 16.4], [5.256, 7.361, 16.579], [1.465, 2.165, 13.88], [10.454, 3.877, 13.811], [1.598, 0.682, 15.402], [3.281, 10.198, 17.655], [10.26, 10.242, 11.787], [4.664, 5.173, 15.707], [8.822, 6.504, 15.117], [0.031, 7.85, 18.051], [3.475, 2.976, 11.632], [9.526, 1.026, 13.894], [4.912, 5.759, 13.678], [2.49, 4.122, 13.347], [9.616, 2.089, 16.149], [10.297, 3.4, 17.636]]}, "structure_after_r2SCAN": {"cell_angstrom": [10.5, 10.5, 29.0], "elements": "O Si O Si O O Si Si O Si O Si O O O O Si O O O O Si Si O O O Si O O O O O Si O O O O Si O O O O Si O O Si Si Si O O O Si O O Si O O O O O O Si Si O O O O O Si Si Si Si O O O O O Hf O Hf O Hf O O O O Hf O O O Hf O O O Hf Hf O O O O O Hf O O O Hf O O O O O Hf Hf Hf Hf Hf Hf O O Hf O O O O Hf Hf O Hf O O Hf O Hf O O O O Hf Hf Hf O O O O Yb O Yb O Yb Yb Yb O O O O O O O Yb O Yb O O Yb", "tags": "11000111100000111010100001100110101010001001010000001100100111111111110012121112111122121221121111122122122212211212212221221212222211112212121111111111111111111111", "positions_angstrom": [[8.336, 9.311, 13.399], [6.821, 1.075, 10.611], [5.775, 4.204, 5.502], [0.482, 7.724, 6.145], [7.397, 4.171, 7.512], [2.893, 3.682, 9.87], [4.952, 0.572, 12.91], [4.38, 8.191, 11.852], [1.259, 1.978, 11.7], [7.151, 4.893, 6.065], [1.87, 5.605, 8.38], [2.647, 4.184, 8.391], [4.549, 8.046, 6.403], [10.038, 4.964, 7.377], [6.918, 2.361, 9.614], [6.927, 5.178, 10.262], [6.363, 6.623, 9.799], [0.224, 9.252, 5.601], [7.618, 7.665, 9.648], [6.677, 8.81, 7.516], [5.025, 9.491, 12.62], [1.114, 0.074, 6.053], [10.056, 5.0, 5.745], [2.691, 8.866, 8.306], [0.391, 0.531, 7.422], [7.919, 3.37, 12.261], [1.277, 5.1, 13.396], [0.072, 7.45, 7.721], [1.223, 1.496, 5.272], [10.153, 5.905, 9.874], [6.247, 7.388, 14.485], [8.544, 4.627, 5.241], [2.17, 8.998, 9.82], [0.797, 4.043, 5.265], [3.714, 7.21, 12.907], [3.434, 2.932, 5.556], [6.77, 10.21, 9.737], [5.918, 7.465, 7.034], [4.088, 4.281, 7.655], [10.306, 6.548, 5.263], [3.472, 8.824, 10.722], [8.363, 1.619, 7.607], [0.286, 5.98, 8.401], [5.422, 1.315, 11.469], [2.669, 10.062, 6.107], [0.135, 6.84, 11.122], [9.507, 0.617, 8.229], [7.537, 9.067, 8.862], [5.611, 6.534, 8.326], [2.092, 7.518, 6.093], [8.942, 9.605, 8.334], [4.738, 3.371, 6.459], [9.931, 1.265, 9.676], [5.915, 0.88, 14.187], [7.131, 2.637, 7.996], [1.788, 3.089, 7.519], [5.337, 4.154, 12.068], [5.706, 2.26, 7.229], [6.842, 6.506, 6.097], [1.12, 5.94, 12.057], [3.558, 1.371, 13.123], [0.577, 0.848, 10.772], [7.79, 9.52, 17.236], [5.493, 7.254, 11.044], [1.382, 6.023, 14.764], [1.027, 7.998, 10.387], [9.415, 7.246, 12.065], [1.72, 10.535, 9.983], [9.015, 0.02, 12.631], [6.921, 4.487, 11.742], [1.808, 2.898, 5.881], [3.081, 8.616, 6.741], [7.147, 5.712, 12.815], [2.386, 9.212, 23.544], [1.715, 2.504, 18.43], [5.886, 9.21, 23.54], [6.937, 5.902, 17.479], [0.753, 6.668, 19.343], [3.324, 7.419, 16.543], [4.137, 2.813, 23.106], [0.995, 8.801, 15.567], [0.594, 1.106, 19.462], [9.011, 9.313, 16.199], [4.21, 4.974, 17.966], [4.139, 4.282, 21.715], [7.639, 4.281, 21.724], [2.693, 1.618, 16.919], [2.395, 6.769, 23.488], [5.916, 5.611, 19.972], [0.636, 4.285, 21.727], [7.636, 2.808, 23.11], [0.805, 5.591, 17.411], [6.064, 0.306, 19.865], [9.386, 6.768, 23.495], [4.088, 6.355, 19.42], [8.055, 7.357, 13.56], [6.725, 3.016, 18.54], [9.584, 2.548, 19.0], [2.274, 5.495, 19.913], [2.39, 3.961, 23.536], [7.64, 1.556, 21.524], [2.143, 8.872, 17.302], [4.145, 6.81, 21.53], [0.629, 1.559, 21.529], [0.866, 0.199, 17.572], [5.889, 5.4, 22.012], [0.634, 9.531, 21.73], [7.639, 6.809, 21.533], [7.907, 8.457, 18.428], [4.135, 9.53, 21.723], [9.384, 3.96, 23.544], [5.943, 4.165, 17.156], [10.409, 0.218, 15.748], [4.138, 8.062, 23.117], [10.607, 7.084, 16.007], [0.636, 8.064, 23.124], [9.386, 5.4, 22.02], [5.289, 7.85, 18.764], [5.888, 1.516, 23.476], [7.637, 8.061, 23.12], [4.135, 1.556, 21.524], [2.603, 7.934, 19.128], [7.639, 9.528, 21.726], [5.888, 6.766, 23.49], [6.205, 1.202, 16.078], [0.635, 2.812, 23.114], [2.046, 3.294, 15.959], [5.888, 0.144, 22.007], [0.639, 6.811, 21.538], [9.384, 9.212, 23.548], [2.385, 0.148, 22.013], [5.884, 3.958, 23.537], [7.456, 6.736, 19.289], [4.659, 2.22, 16.72], [7.087, 2.983, 15.719], [9.336, 5.978, 19.692], [2.385, 1.52, 23.481], [9.385, 0.148, 22.014], [7.742, 1.562, 19.414], [2.39, 5.401, 22.014], [7.759, 0.651, 17.538], [9.383, 1.518, 23.487], [9.345, 0.21, 19.933], [2.331, 0.146, 19.939], [8.744, 3.016, 14.148], [6.323, 9.512, 16.485], [4.302, 9.754, 19.403], [7.927, 0.816, 11.75], [2.892, 5.242, 16.232], [5.508, 7.44, 16.443], [1.604, 2.246, 13.811], [10.622, 3.973, 13.733], [1.829, 0.763, 15.289], [3.579, 10.281, 17.448], [10.318, 10.239, 11.733], [4.919, 5.182, 15.538], [9.02, 6.56, 15.076], [0.337, 7.974, 17.905], [3.644, 2.977, 11.562], [9.612, 1.017, 13.834], [5.065, 5.8, 13.521], [2.657, 4.181, 13.252], [9.928, 2.179, 15.988], [10.638, 3.515, 17.443]]}, "run_times": ["melt and quench of 2 cells with the learned potential PET-MAD, 64 runs (164 atoms): 2,050 to 5,884 s each on 4 vCPUs (AMD EPYC, Intel Xeon).", "r²SCAN relaxation in VASP, 128 runs (164 atoms): 921 to 14,231 s each on 16 vCPUs (AMD EPYC, Intel Xeon).", "HSE06 single point in VASP, 4 runs (164 atoms): 1,206 to 1,840 s each on 16 vCPUs (AMD EPYC)."]}